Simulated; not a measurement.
{"formula": "CuZnSe2", "space_group": "Cm", "property": "electric field gradients and quadrupole couplings", "method": {"name": "r²SCAN", "program": "dft", "known_error": "In our tests on 74 crystals, 83 quadrupole couplings of various elements lay typically 10% from the measured ones, and within 25% four times in five, though small ones can be far off."}, "notes": ["The gradients are for atoms at rest. Vzz is the tensor's principal value of largest size. A coupling is the size of eQVzz/h, for the isotope's tabulated quadrupole moment Q (Stone, IAEA, INDC(NDS)-0833, 2021). A site's number counts its element's sites in the structure's order."], "caution": "Some of these results are doubtful; see the notes after them.", "values": {"sites": {"Cu1": {"Vzz_1e21_V_per_m2": -2.52, "asymmetry": 0.2, "Vzz_axis": "towards a neighbouring Se", "isotope": "63Cu", "quadrupole_coupling_size_MHz": 13.4, "highest_NQR_line_MHz": 6.74}, "Cu2": {"Vzz_1e21_V_per_m2": -1.87, "asymmetry": 0.6, "Vzz_axis": "towards a neighbouring Se", "isotope": "63Cu", "quadrupole_coupling_size_MHz": 9.93, "highest_NQR_line_MHz": 5.25}, "Zn1": {"Vzz_1e21_V_per_m2": 0.31, "asymmetry": 0.4, "isotope": "67Zn", "quadrupole_coupling_size_MHz": 0.901, "highest_NQR_line_MHz": 0.263}, "Zn2": {"Vzz_1e21_V_per_m2": 0.29, "asymmetry": 0.35, "isotope": "67Zn", "quadrupole_coupling_size_MHz": 0.842, "highest_NQR_line_MHz": 0.247}, "Se1": {"Vzz_1e21_V_per_m2": 2.51, "asymmetry": 0.52}, "Se2": {"Vzz_1e21_V_per_m2": -2.17, "asymmetry": 0.03}, "Se3": {"Vzz_1e21_V_per_m2": -1.54, "asymmetry": 0.28}, "Se4": {"Vzz_1e21_V_per_m2": 1.59, "asymmetry": 0.39}}}, "structure": {"cell": {"a": 13.026, "b": 3.923, "c": 6.825, "beta": 100.82}, "sites": [["Cu", "2a", 0, 0, 0], ["Cu", "2a", 0.2532, 0, 0.7565], ["Zn", "2a", 0.5025, 0, 0.5099], ["Zn", "2a", 0.7496, 0, 0.2537], ["Se", "2a", 0.1851, 0, 0.0574], ["Se", "2a", 0.4376, 0, 0.823], ["Se", "2a", 0.6938, 0, 0.5759], ["Se", "2a", 0.9403, 0, 0.3118]], "relaxed_in": "r²SCAN", "starting_structure": "a calculated one from the Alexandria database"}, "ground_state": {"method": "r²SCAN", "program": "dft", "energy_above_hull_meV_per_atom": 48, "magnetic_order": "none"}, "notes_on_the_results": {"notes": ["At Cu2, a coarser mesh of k-points changes the gradient by 6%.", "By Löwdin's projections, Cu1's d orbitals hold 9.65 electrons, and dxy + dx²−y² − (dxz + dyz)/2 − dz² is −0.05, with z along the axis of Vzz; Cu2's d orbitals hold 9.64 electrons, and dxy + dx²−y² − (dxz + dyz)/2 − dz² is −0.04, with z along the axis of Vzz. These counts move charge from anions to cations, so they compare only between sites with like neighbours, and to about 0.03 electron. A positive imbalance makes Vzz more positive, but uneven p orbitals, which aren't counted, often outweigh it.", "At Zn1, Zn2, Se1, Se2, Se3 and Se4, a coarser mesh of k-points may change the gradient by up to a quarter, or by 0.04 × 10²¹ V/m² where it is small.", "The remaining notes are on the crystal's structure and ground state.", "Another structure of this formula, one from Alexandria in space group R3m, lies 8 meV per atom below the crystal."]}, "run_times": {"this_property": ["r²SCAN single point with electric field gradients, 2 runs (8 atoms): 32 s (1,024 k-points) and 2.6 min (2,646 k-points) on 16 vCPUs (Intel Xeon).", "r²SCAN single point (8 atoms, 600 k-points): 49 s on 16 vCPUs (Intel Xeon).", "Together these used 64 vCPU-minutes."]}}